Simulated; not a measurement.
{"material": "amorphous Si₀.₈Zn₀.₂O₁.₈ on 4H-SiC", "family": "amorphous insulators on GaN and silicon carbide", "design": {"channel": "4H-SiC", "host": "Si", "guest": "Zn", "share": 0.2, "nitrogen": 0}, "what": "one cell of amorphous Si₀.₈Zn₀.₂O₁.₈", "formula": "Zn8O72Si32", "method": "Quenched from the melt with the learned potential PET-MAD, which also gave the vibrations, and relaxed with its cell in r²SCAN (our DFT code). The gap with vibrations is from one snapshot, so its difference from the gap at rest is noisy. A gap is at Γ. It passes over one filled level for every 20 anions, and up to as many empty ones that are spread over fewer than ten atoms. The optical permittivity is from r²SCAN in VASP.", "check_against_measurements": {"summary": "Barriers for holes were compared with 18 photoemission values from three groups, mostly of simple oxides on GaN. A change of insulator within one group's values was 0.63 eV off, against 1.03 eV for predicting no change, but among the metal oxides alone it was hardly better than predicting no change. Barriers for electrons failed the same check (1.6 eV off, no better than no change), and oxynitrides, the interface's own dipole and the other properties are unchecked.", "properties": {"barrier for holes": {"bar": "missed, with an error in a change of 0.63 eV, where 0.5 was allowed and predicting no change gives 1.03", "least_change_taken_as_resolved": "0.65 eV"}}, "failed": {"barrier for electrons": "an error in a change of 1.63 eV, against a bar of 0.50 and 1.60 for predicting no change"}}, "known_limit": "Against 12 measured cases on GaN and SiC, ten of this method's conduction edges were within about 0.8 eV, as often high as low. MgO's was about 3 eV too low, and that of an oxide of Al and Ti 1.5 eV too high. So a change in the barrier for electrons between insulators was no better than predicting none.", "caveats": ["By our own rule, a cell is partly crystallised if its cations' strongest Bragg peak is over half a perfect crystal's. Glassy ones have 0.15 to 0.4 of it, and some lie between.", "The hybrid's gaps of these glasses can miss those of real films by about 2 eV either way. Silica's is 9.9 eV against a measured 8.9 (Afanas'ev and Stesmans, 2000), and MgO's barriers on GaN are 2.3 eV for holes and 0.1 for electrons, against a measured 1.2 and 2.8 (Supardan and colleagues, 2019)."], "quench_ps": 13.8, "partly_crystallised": false, "density_g_cm3": 2.526, "optical_permittivity_zz": 2.2, "gap_ev": {"r2scan": 4.305, "hse06": 5.575, "dielectric_dependent_pbe0": 8.472, "dielectric_dependent_pbe0_with_vibrations": 8.06}, "cations": {"Si": {"anions_around": 4.0, "median_bond_angstrom": 1.619}, "Zn": {"anions_around": 3.5, "median_bond_angstrom": 1.966}}, "largest_force_left_ev_angstrom": 0.03, "structure_from_learned_potential": {"lattice_angstrom": [[11.933, 0.0, 0.0], [0.0, 11.933, 0.0], [0.0, 0.0, 11.933]], "sites_fractional": [["O", 0.7885, 0.3312, 0.6566], ["O", 0.4034, 0.931, 0.3119], ["O", 0.5852, 0.419, 0.2317], ["Si", 0.6943, 0.4266, 0.6333], ["O", 0.1669, 0.4075, 0.0995], ["Zn", 0.197, 0.0878, 0.6987], ["Si", 0.0246, 0.537, 0.8517], ["O", 0.3125, 0.5755, 0.7649], ["Zn", 0.0296, 0.3883, 0.0362], ["O", 0.5487, 0.0675, 0.8352], ["O", 0.7663, 0.9453, 0.7455], ["O", 0.3626, 0.3823, 0.1746], ["O", 0.164, 0.2201, 0.7652], ["O", 0.6045, 0.8034, 0.8103], ["O", 0.7076, 0.537, 0.7089], ["Si", 0.3522, 0.6725, 0.2348], ["Si", 0.4811, 0.1527, 0.9115], ["Zn", 0.0722, 0.9686, 0.0246], ["O", 0.5047, 0.8805, 0.987], ["Si", 0.3469, 0.2702, 0.2505], ["O", 0.2987, 0.5919, 0.1458], ["Si", 0.0481, 0.9547, 0.3151], ["Si", 0.5514, 0.3451, 0.3415], ["Si", 0.2853, 0.4637, 0.0953], ["O", 0.0403, 0.8189, 0.3312], ["O", 0.885, 0.3425, 0.459], ["O", 0.7731, 0.1688, 0.9436], ["O", 0.9149, 0.5485, 0.7734], ["Si", 0.2828, 0.9159, 0.2544], ["O", 0.6682, 0.2932, 0.3902], ["O", 0.1504, 0.6339, 0.4114], ["O", 0.644, 0.8078, 0.5959], ["Si", 0.7432, 0.6497, 0.0398], ["O", 0.4998, 0.4883, 0.8339], ["O", 0.0095, 0.3348, 0.6429], ["O", 0.1231, 0.4134, 0.4482], ["Zn", 0.8678, 0.8677, 0.0168], ["O", 0.4531, 0.7536, 0.2006], ["Si", 0.7943, 0.6079, 0.7826], ["O", 0.0801, 0.4121, 0.8373], ["O", 0.5116, 0.6321, 0.5245], ["Si", 0.2013, 0.6366, 0.7171], ["O", 0.2335, 0.7608, 0.6739], ["O", 0.6361, 0.7295, 0.0612], ["O", 0.5599, 0.8067, 0.3964], ["Si", 0.1139, 0.7084, 0.305], ["Si", 0.0118, 0.0951, 0.5267], ["Si", 0.4304, 0.5456, 0.4567], ["Si", 0.285, 0.0824, 0.0723], ["O", 0.1378, 0.5653, 0.619], ["O", 0.1849, 0.9777, 0.3212], ["O", 0.7326, 0.3198, 0.0987], ["Si", 0.3306, 0.859, 0.6719], ["O", 0.2837, 0.9787, 0.6431], ["Si", 0.1785, 0.5276, 0.4946], ["Si", 0.3932, 0.5594, 0.8729], ["O", 0.2489, 0.7719, 0.2653], ["O", 0.3896, 0.8582, 0.7952], ["O", 0.0039, 0.0035, 0.197], ["O", 0.4682, 0.2459, 0.3073], ["O", 0.0741, 0.638, 0.2034], ["O", 0.2607, 0.2797, 0.3534], ["O", 0.1052, 0.1887, 0.4893], ["O", 0.4232, 0.8246, 0.5764], ["Si", 0.7096, 0.4274, 0.1795], ["Si", 0.7686, 0.3859, 0.4081], ["O", 0.8485, 0.7184, 0.0848], ["O", 0.9644, 0.238, 0.0393], ["O", 0.3917, 0.6095, 0.344], ["O", 0.3168, 0.1628, 0.175], ["O", 0.5788, 0.367, 0.6747], ["Zn", 0.9213, 0.0014, 0.7448], ["O", 0.4397, 0.6813, 0.9124], ["Si", 0.7023, 0.8255, 0.7178], ["O", 0.9454, 0.2387, 0.8203], ["Zn", 0.0452, 0.1649, 0.1677], ["O", 0.598, 0.9066, 0.1936], ["O", 0.0187, 0.8292, 0.9958], ["Zn", 0.0097, 0.6817, 0.0679], ["O", 0.8955, 0.1571, 0.5662], ["O", 0.289, 0.9519, 0.1235], ["O", 0.565, 0.1932, 0.0161], ["O", 0.313, 0.5156, 0.5149], ["Si", 0.0573, 0.298, 0.7648], ["O", 0.0499, 0.2639, 0.2872], ["O", 0.9912, 0.5397, 0.9828], ["Si", 0.6794, 0.261, 0.9894], ["O", 0.7124, 0.4672, 0.5038], ["Si", 0.4833, 0.8048, 0.8749], ["O", 0.7957, 0.4365, 0.2852], ["O", 0.4932, 0.4301, 0.4296], ["O", 0.7218, 0.9299, 0.0095], ["O", 0.8016, 0.7337, 0.7315], ["O", 0.3668, 0.1021, 0.9669], ["Si", 0.6154, 0.8627, 0.0646], ["Si", 0.5342, 0.7678, 0.5256], ["Si", 0.9123, 0.1716, 0.9326], ["Si", 0.8956, 0.2922, 0.5847], ["O", 0.1542, 0.1007, 0.0422], ["Si", 0.5439, 0.3647, 0.8072], ["O", 0.7223, 0.5359, 0.1057], ["O", 0.9891, 0.0116, 0.4226], ["O", 0.9431, 0.0401, 0.9095], ["O", 0.6554, 0.346, 0.8864], ["O", 0.4543, 0.2676, 0.8395], ["Zn", 0.6905, 0.0206, 0.8751], ["Si", 0.1295, 0.2869, 0.3911], ["O", 0.3333, 0.4864, 0.9697], ["O", 0.0416, 0.0277, 0.6431], ["Si", 0.5097, 0.851, 0.2798], ["O", 0.7511, 0.6167, 0.9091], ["O", 0.1115, 0.6363, 0.8201]]}, "structure_after_r2scan": {"lattice_angstrom": [[12.538, -0.42, 0.042], [-0.42, 11.552, -0.009], [0.042, -0.009, 11.693]], "sites_fractional": [["O", 0.7833, 0.3002, 0.6481], ["O", 0.3983, 0.9453, 0.2988], ["O", 0.584, 0.4349, 0.2314], ["Si", 0.7102, 0.4111, 0.647], ["O", 0.1688, 0.3864, 0.0896], ["Zn", 0.1861, 0.0979, 0.6978], ["Si", 0.0242, 0.5563, 0.8524], ["O", 0.3162, 0.5692, 0.7655], ["Zn", 0.0331, 0.4016, 0.0364], ["O", 0.5525, 0.0601, 0.8256], ["O", 0.7641, 0.947, 0.7466], ["O", 0.3549, 0.3815, 0.1804], ["O", 0.1454, 0.2357, 0.7535], ["O", 0.6006, 0.7961, 0.8033], ["O", 0.7425, 0.5065, 0.7427], ["Si", 0.3485, 0.6718, 0.2296], ["Si", 0.4863, 0.1377, 0.9082], ["Zn", 0.0834, 0.9572, 0.0276], ["O", 0.5171, 0.8803, 0.9863], ["Si", 0.3483, 0.2632, 0.2545], ["O", 0.2915, 0.587, 0.1404], ["Si", 0.0591, 0.9441, 0.3128], ["Si", 0.5469, 0.3588, 0.3444], ["Si", 0.2832, 0.4524, 0.0923], ["O", 0.051, 0.8035, 0.3289], ["O", 0.8681, 0.3322, 0.4454], ["O", 0.7704, 0.1792, 0.946], ["O", 0.9312, 0.6036, 0.7743], ["Si", 0.28, 0.915, 0.2514], ["O", 0.6547, 0.3066, 0.3936], ["O", 0.1563, 0.6213, 0.41], ["O", 0.6318, 0.8334, 0.5874], ["Si", 0.7487, 0.6662, 0.0472], ["O", 0.4979, 0.4859, 0.8247], ["O", 0.9922, 0.3356, 0.6308], ["O", 0.1326, 0.3974, 0.4511], ["Zn", 0.871, 0.8856, 0.0171], ["O", 0.4432, 0.763, 0.1908], ["Si", 0.8056, 0.6245, 0.7834], ["O", 0.0532, 0.4221, 0.8294], ["O", 0.493, 0.6527, 0.5314], ["Si", 0.2131, 0.6328, 0.7219], ["O", 0.2479, 0.7589, 0.6706], ["O", 0.6413, 0.7319, 0.0741], ["O", 0.5423, 0.8249, 0.3909], ["Si", 0.1195, 0.6941, 0.3021], ["Si", 0.0118, 0.0793, 0.5286], ["Si", 0.4255, 0.554, 0.4581], ["Si", 0.2869, 0.0756, 0.0632], ["O", 0.1472, 0.5555, 0.6249], ["O", 0.1901, 0.9746, 0.3235], ["O", 0.7209, 0.3154, 0.1144], ["Si", 0.3347, 0.8716, 0.6793], ["O", 0.2801, 0.99, 0.6725], ["Si", 0.1852, 0.5182, 0.4981], ["Si", 0.3964, 0.5502, 0.8703], ["O", 0.25, 0.7657, 0.2652], ["O", 0.3974, 0.857, 0.7993], ["O", 0.0222, 0.9921, 0.191], ["O", 0.4647, 0.2524, 0.3102], ["O", 0.0749, 0.6243, 0.1966], ["O", 0.265, 0.2606, 0.3594], ["O", 0.1125, 0.1728, 0.5008], ["O", 0.4216, 0.858, 0.5753], ["Si", 0.7048, 0.4367, 0.1812], ["Si", 0.7618, 0.3938, 0.4117], ["O", 0.8463, 0.7372, 0.1089], ["O", 0.9656, 0.2405, 0.0404], ["O", 0.3901, 0.6095, 0.3387], ["O", 0.3239, 0.154, 0.1709], ["O", 0.5918, 0.3584, 0.6816], ["Zn", 0.915, 0.9996, 0.7532], ["O", 0.4427, 0.6755, 0.9171], ["Si", 0.6931, 0.8284, 0.7081], ["O", 0.9383, 0.2264, 0.8138], ["Zn", 0.0632, 0.1678, 0.1515], ["O", 0.5938, 0.9229, 0.1916], ["O", 0.0092, 0.8263, 0.9832], ["Zn", 0.9944, 0.6904, 0.0808], ["O", 0.8997, 0.1401, 0.5507], ["O", 0.2741, 0.9407, 0.1152], ["O", 0.5672, 0.1747, 0.0174], ["O", 0.313, 0.5109, 0.5148], ["Si", 0.0404, 0.303, 0.7547], ["O", 0.0626, 0.2399, 0.2925], ["O", 0.9864, 0.5473, 0.985], ["Si", 0.6752, 0.258, 0.9975], ["O", 0.7285, 0.4721, 0.5215], ["Si", 0.4879, 0.8026, 0.8734], ["O", 0.7847, 0.4576, 0.2899], ["O", 0.4957, 0.4452, 0.4351], ["O", 0.7253, 0.9367, 0.0092], ["O", 0.7777, 0.729, 0.6998], ["O", 0.3723, 0.0843, 0.9606], ["Si", 0.6209, 0.8683, 0.0665], ["Si", 0.5209, 0.7931, 0.5245], ["Si", 0.9027, 0.1729, 0.9373], ["Si", 0.8868, 0.277, 0.5703], ["O", 0.1652, 0.1003, 0.0293], ["Si", 0.5472, 0.3625, 0.8124], ["O", 0.7291, 0.5351, 0.0891], ["O", 0.9969, 0.9921, 0.4217], ["O", 0.9229, 0.0357, 0.9222], ["O", 0.6469, 0.3521, 0.9019], ["O", 0.4599, 0.2575, 0.8426], ["Zn", 0.6873, 0.0228, 0.8719], ["Si", 0.1403, 0.2681, 0.3961], ["O", 0.3394, 0.4691, 0.9679], ["O", 0.0329, 0.0178, 0.6513], ["Si", 0.499, 0.867, 0.2713], ["O", 0.7712, 0.6611, 0.9104], ["O", 0.1312, 0.6395, 0.8297]]}, "run_times": ["r²SCAN and HSE06 on the channel's crystal in our DFT code (8 atoms): 8 s on 16 vCPUs (Intel Xeon).", "melt, quench and vibrations of the glass with PET-MAD, 6 runs (112 atoms): 1,899 to 2,480 s each on 4 vCPUs (AMD EPYC).", "r²SCAN relaxation of the glass in our DFT code, 6 runs (112 atoms): 128 to 332 s each on 16 vCPUs (AMD EPYC).", "levels of the glass in our DFT code, once with HSE06 and twice with dielectric-dependent PBE0, 6 runs (112 atoms): 210 to 525 s each on 16 vCPUs (AMD EPYC, Intel Xeon).", "melt and quench of the insulator on the channel with PET-MAD, 10 runs (292 atoms): 626 to 8,616 s each on 16 vCPUs (AMD EPYC, Intel Xeon).", "r²SCAN relaxation of the stack in our DFT code, 10 runs (388 atoms): 151 to 370 s each on 16 vCPUs (AMD EPYC, Intel Xeon)."]}